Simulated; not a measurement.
{"formula": "Rb2PuO3", "space_group": "C2/m", "property": "electric field gradients and quadrupole couplings", "method": {"name": "r²SCAN+U (U = 1 eV on Pu)", "program": "dft", "known_error": "In our tests on 74 crystals, none a known magnet or with a U, 83 quadrupole couplings lay typically 10% from the measured ones, but small ones can be far off, and in four salts with nearly degenerate d orbitals Fe's Mössbauer splittings were mostly 1.6 to 3 times too large."}, "notes": ["The gradients are for atoms at rest. Vzz is the tensor's principal value of largest size. A coupling is the size of eQVzz/h, for the isotope's tabulated quadrupole moment Q (Stone, IAEA, INDC(NDS)-0833, 2021). A site's number counts its element's sites in the structure's order.", "Spin–orbit coupling is left out, which can move the gradients at and beside Pu. In our tests it moved some heavy elements' by next to nothing, and Bi's in Bi₂Se₃ by over half.", "The remaining notes are on the crystal's structure and ground state.", "r²SCAN+U can choose the wrong magnetic order, or give one to a crystal that really has none."], "caution": "Some of these results are doubtful; see the notes after them.", "structure": {"cell": {"a": 6.325, "b": 10.95, "c": 6.907, "beta": 108.25}, "sites": [["Rb", "2a", 0, 0, 0], ["Rb", "2d", 0, 0.5, 0.5], ["Rb", "4g", 0, 0.3451, 0], ["Pu", "4h", 0, 0.1672, 0.5], ["O", "4i", 0.1647, 0, 0.6826], ["O", "8j", 0.2366, 0.1999, 0.3137]], "relaxed_in": "r²SCAN+U (U = 1 eV on Pu)", "starting_structure": "a calculated one from the Open Quantum Materials Database"}, "values": {"sites": {"Rb1": {"Vzz_1e21_V_per_m2": -15.5, "asymmetry": 0.35, "Vzz_axis": "at 15° to its shortest bond (to O)", "isotope": "87Rb", "quadrupole_coupling_size_MHz": 49.9, "highest_NQR_line_MHz": 25.4}, "Rb2": {"Vzz_1e21_V_per_m2": 9.52, "asymmetry": 0.11, "Vzz_axis": "at 65° to its shortest bond (to O)", "isotope": "87Rb", "quadrupole_coupling_size_MHz": 30.7, "highest_NQR_line_MHz": 15.4}, "Rb3": {"Vzz_1e21_V_per_m2": -11.8, "asymmetry": 0.22, "Vzz_axis": "at 35° to its shortest bond (to O)", "isotope": "87Rb", "quadrupole_coupling_size_MHz": 38.2, "highest_NQR_line_MHz": 19.3}, "Pu": {"Vzz_1e21_V_per_m2": null}, "O1": {"Vzz_1e21_V_per_m2": -1.7, "asymmetry": 0.31, "isotope": "17O", "quadrupole_coupling_size_MHz": 1.05, "highest_NQR_line_MHz": 0.309}, "O2": {"Vzz_1e21_V_per_m2": -1.71, "asymmetry": 0.19, "isotope": "17O", "quadrupole_coupling_size_MHz": 1.06, "highest_NQR_line_MHz": 0.316}}}, "ground_state": {"method": "r²SCAN+U", "program": "dft", "energy_above_hull_meV_per_atom": 0, "magnetic_order": "ferromagnetic", "kind_of_order_is_decided_in_this_method": false}, "notes_on_the_results": {"notes": ["In 10²¹ V/m², Vzz comes out as +26.3 (asymmetry 0.94) at Pu. That isn't given as a value, since the f shell may be partly filled, and this calculation can't be relied on for which of its orbitals are filled.", "The gradients are those of the magnetic state, whose order, uneven filling of the orbitals or slight distortion can give a site a gradient or an asymmetry that the structure's symmetry forbids. Where it makes a site's atoms differ, the largest is given. Vzz runs from −1.71 to −1.16 at O2. An NQR line leaves out the hyperfine field of that order, which would split it.", "Where the asymmetry is near 1, Vzz's sign and axis say little.", "The remaining notes are on the crystal's structure and ground state.", "The ground state's moments on plutonium are the spins alone, without the orbital moments that spin–orbit coupling brings. The real moments on plutonium, and their order, may be quite different, or they may vanish.", "The magnetic order is undecided, since the lowest states are too close to rank with confidence.", "An order of the f orbitals strains the crystal by up to 0.3% and shifts atoms by up to 0.02 Å, which is averaged out in the structure that is given.", "The electrons with a U may settle in several states, and this is the lowest that a search found in this cell."]}, "run_times": {"this_property": ["r²SCAN+U single point with electric field gradients (12 atoms, 216 k-points, spin-polarised): 2.2 min on 16 vCPUs (Intel Xeon)."]}}